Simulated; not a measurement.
{"material": "amorphous Zr₇₀Si₁₆Ta₁₄", "nominal_atomic_percent": {"Si": 16.0, "Ta": 14.0, "Zr": 70.0}, "how_its_cells_were_made": "The learned potential PET-MAD-S 1.6 cooled 6 melts of about 100 atoms (starting temperature 2600 to 3000 K) at 28 to 33 K/ps, with its pressure corrected to DFT's, to 45% of their starting temperature, and then to 300 K in a few ps. VASP, in r²SCAN at one k-point, without spin, then relaxed each glass's atoms and volume at 0 K. So fast a quench leaves more disorder than a real glass has, and the composition may really crystallise or unmix.", "cell": "Number 3 of 6. One cell's values scatter about the glass's.", "atoms_in_the_cell": {"Si": 16, "Ta": 14, "Zr": 70}, "structure": {"method": "A learned potential's quench, relaxed in r²SCAN by VASP.", "cubic_cell_side_angstrom": 12.807, "positions_angstrom": {"Si": [[6.12, 7.3, 9.86], [3.02, 6.15, 6.31], [8.11, 11.16, 6.36], [10.64, 8.37, 5.94], [7.32, 5.85, 6.44], [0.07, 4.78, 3.71], [6.1, 2.39, 11.48], [3.37, 9.06, 11.18], [12.62, 12.27, 2.62], [1.15, 8.29, 3.22], [4.86, 9.61, 7.14], [12.04, 3.48, 0.15], [3.71, 3.21, 7.66], [9.25, 12.7, 12.0], [12.37, 4.15, 7.4], [7.09, 11.37, 2.34]], "Ta": [[9.05, 2.32, 3.1], [3.98, 8.43, 2.9], [7.69, 3.74, 0.94], [8.05, 4.89, 3.83], [6.17, 2.77, 3.2], [3.51, 11.67, 6.01], [9.95, 3.45, 8.2], [10.48, 4.55, 2.07], [11.21, 7.41, 12.32], [1.4, 2.05, 7.98], [9.98, 5.98, 6.79], [9.9, 2.13, 0.48], [3.66, 6.42, 10.79], [4.69, 2.61, 0.77]], "Zr": [[0.21, 6.49, 5.97], [8.73, 0.79, 7.62], [10.88, 0.46, 9.65], [6.24, 5.08, 11.48], [12.12, 0.33, 12.62], [8.25, 5.58, 9.09], [7.38, 0.25, 4.42], [8.42, 8.07, 11.15], [3.61, 3.26, 10.47], [8.4, 6.46, 1.12], [11.34, 7.15, 3.44], [7.88, 3.13, 6.04], [3.4, 7.82, 8.48], [4.57, 0.27, 2.91], [12.24, 3.08, 10.08], [7.45, 8.49, 7.45], [7.5, 10.58, 12.53], [0.81, 8.27, 10.62], [2.28, 10.8, 3.1], [10.68, 10.95, 7.14], [11.64, 5.97, 9.32], [2.29, 8.08, 0.6], [10.83, 3.78, 5.08], [10.53, 0.2, 4.73], [8.69, 2.5, 10.67], [9.98, 4.87, 11.81], [2.57, 8.9, 5.64], [5.14, 5.42, 8.21], [4.62, 10.55, 0.86], [6.77, 8.65, 2.3], [2.92, 3.09, 2.97], [1.74, 11.04, 12.06], [5.3, 7.41, 5.32], [1.53, 0.7, 4.52], [10.57, 10.26, 11.75], [8.67, 10.85, 9.29], [10.36, 8.35, 8.9], [8.39, 7.45, 4.47], [1.82, 5.12, 8.58], [1.33, 0.63, 10.35], [2.56, 6.01, 3.64], [9.72, 8.97, 1.45], [11.79, 1.48, 6.84], [12.29, 2.2, 2.64], [0.73, 5.35, 11.45], [1.77, 2.72, 12.76], [2.17, 0.43, 1.37], [12.55, 9.77, 1.29], [5.76, 10.34, 4.64], [0.25, 9.01, 7.53], [9.9, 12.2, 1.88], [3.41, 5.23, 0.4], [9.11, 10.16, 4.14], [5.54, 5.65, 2.31], [12.48, 10.85, 9.66], [4.28, 0.25, 11.75], [6.93, 12.81, 10.37], [5.62, 10.0, 10.08], [7.12, 0.89, 0.87], [0.32, 5.82, 1.3], [12.28, 10.1, 4.49], [6.0, 12.09, 7.58], [5.49, 7.86, 12.63], [0.8, 11.93, 6.97], [4.65, 1.52, 5.72], [1.71, 3.65, 5.64], [5.06, 4.45, 5.27], [3.76, 0.6, 8.62], [2.69, 10.6, 8.93], [6.26, 2.59, 8.67]]}}, "density": {"method": "The volume that VASP's r²SCAN gave after the learned potential's quench.", "known_error": "Against 31 measured amorphous metals it was 3% high on average, and its root-mean-square error in a change was 9%.", "g_per_cm3": 7.41}, "resistivity": {"method": "Calculated by the Kubo–Greenwood formula, in r²SCAN without spin, by our plane-wave PAW DFT code, at 500 eV on a shifted 3×3×3 mesh. The formula's delta function is broadened to a half-width of 0.1 eV at 1/e of its height. The conductivity is averaged over the axes. The structure is VASP's relaxed one, with no thermal motion, so the temperature enters only by the Fermi function. Spin–orbit coupling, localisation beyond the cell, and a real sample's impurities, voids and surfaces are left out.", "known_error": "It narrowly missed our bar on 93 measured amorphous metals with under 40% of Mn, Fe and Co. It was about 10% low on average, and the root-mean-square error of the logarithm was 26% (32% among films), against 53% for one constant. By a split made afterwards, the 71 that are based on transition metals give 21% against 28%, with 83% of clearly different pairs in the right order, where our bar is 85%. All ten that measure over 300 µΩ cm came out at 0.4 to 0.7 of that. Only one of the 93 held nitrogen, and none was a boride or phosphide of an early transition metal.", "cautions": ["Some of these results are doubtful; see the notes after them."], "at_300_k_microohm_cm": 181.0, "at_other_broadenings_microohm_cm": {"0.05 eV": 190.0, "0.2 eV": 172.0, "0.4 eV": 159.0}, "notes_on_the_results": {"cautions": ["In this cell, the program found no broadening at which the conductivity is level at 300 K.", "Among the checked alloys that were calculated at 100 to 200 µΩ cm, one constant did as well as this method (22%), so a small difference from another such alloy may not be real."]}}, "density_of_states": {"method": "Our sums over the same levels, in r²SCAN without spin, by our plane-wave PAW DFT code, each broadened by exp(−x²/s²) with s = 0.15 eV, and counting both spins.", "known_error": "It wasn't checked against measurements. A measured Sommerfeld coefficient is larger than the bare one, by the electrons' coupling to vibrations and spins.", "at_the_fermi_level_per_ev_and_atom": 0.9}, "run_times": ["r²SCAN ground state and Kubo–Greenwood sums in our DFT code (100 atoms): 347 s on 16 vCPUs (AMD EPYC)."]}